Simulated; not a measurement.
{"formula": "Ba6Ti5OS15", "space_group": "C222_1", "property": "infrared spectrum", "method": {"name": "r²SCAN, from the harmonic vibrations at Γ and the Born charges", "program": "dft", "known_error": "In our tests of r²SCAN on 200 measured infrared and Raman lines of 41 crystals, half of the frequencies were within 1.6% and nine in ten within 7%, soft ones worst, but no intensity was compared with a measurement."}, "notes": ["By symmetry, the optical modes are 39A, seen in Raman spectra alone; and 41B1 + 39B2 + 40B3, seen in both Raman and infrared spectra.", "Only a few kinds of bond are examined in naming a mode's motion, so it may also stretch others.", "The lines are at their harmonic, transverse frequencies. Stability away from Γ wasn't calculated. Intensities are areas, averaged over directions and for a mole of the formula as it's written. A relative one has the largest as 100, and is null where symmetry forbids the line. Brackets give the direction of the field that is absorbed. Only the main shares of the kinetic energy are given."], "caution": "Some of these results are doubtful; see the notes after them.", "values": {"infrared_active_lines": 120, "strongest_line_cm-1": 652, "its_intensity_km_per_mol": 2365, "total_intensity_km_per_mol": 25589, "highest_polar_longitudinal_frequency_cm-1": 693, "lines": [{"frequency_cm-1": 27, "symmetry": "B1 (∥ c)", "relative_intensity": 3, "raman_active": true, "kinetic_energy": "Ba 34%, Ti 33%, S 27%"}, {"frequency_cm-1": 31, "symmetry": "B1 (∥ c)", "relative_intensity": 3, "raman_active": true, "kinetic_energy": "Ba 44%, Ti 37%, S 18%"}, {"frequency_cm-1": 31, "symmetry": "A", "relative_intensity": null, "raman_active": true, "kinetic_energy": "Ba 65%, S 24%"}, {"frequency_cm-1": 36, "symmetry": "B2 (∥ b)", "relative_intensity": 1, "raman_active": true, "kinetic_energy": "Ba 71%, Ti 23%"}, {"frequency_cm-1": 36, "symmetry": "B1 (∥ c)", "relative_intensity": 0, "raman_active": true, "kinetic_energy": "Ba 63%, S 24%"}, {"frequency_cm-1": 40, "symmetry": "B3 (∥ a)", "relative_intensity": 2, "raman_active": true, "kinetic_energy": "Ba 38%, S 27%, Ti 18%"}, {"frequency_cm-1": 41, "symmetry": "A", "relative_intensity": null, "raman_active": true, "kinetic_energy": "Ba 67%, S 21%"}, {"frequency_cm-1": 45, "symmetry": "B3 (∥ a)", "relative_intensity": 0, "raman_active": true, "kinetic_energy": "Ba 87%"}, {"frequency_cm-1": 46, "symmetry": "B1 (∥ c)", "relative_intensity": 0, "raman_active": true, "kinetic_energy": "Ba 61%, S 17%"}, {"frequency_cm-1": 48, "symmetry": "A", "relative_intensity": null, "raman_active": true, "kinetic_energy": "Ba 96%"}, {"frequency_cm-1": 51, "symmetry": "B3 (∥ a)", "relative_intensity": 0, "raman_active": true, "kinetic_energy": "Ba 82%"}, {"frequency_cm-1": 51, "symmetry": "B2 (∥ b)", "relative_intensity": 3, "raman_active": true, "kinetic_energy": "Ba 79%"}, {"frequency_cm-1": 54, "symmetry": "B2 (∥ b)", "relative_intensity": 0, "raman_active": true, "kinetic_energy": "Ba 80%"}, {"frequency_cm-1": 59, "symmetry": "B1 (∥ c)", "relative_intensity": 0, "raman_active": true, "kinetic_energy": "Ba 77%"}, {"frequency_cm-1": 60, "symmetry": "A", "relative_intensity": null, "raman_active": true, "kinetic_energy": "Ba 97%"}, {"frequency_cm-1": 60, "symmetry": "B3 (∥ a)", "relative_intensity": 0, "raman_active": true, "kinetic_energy": "Ba 86%"}, {"frequency_cm-1": 61, "symmetry": "B3 (∥ a)", "relative_intensity": 0, "raman_active": true, "kinetic_energy": "Ba 70%"}, {"frequency_cm-1": 61, "symmetry": "B2 (∥ b)", "relative_intensity": 0, "raman_active": true, "kinetic_energy": "Ba 83%"}, {"frequency_cm-1": 63, "symmetry": "B1 (∥ c)", "relative_intensity": 42, "raman_active": true, "kinetic_energy": "Ba 61%, S 25%"}, {"frequency_cm-1": 63, "symmetry": "A", "relative_intensity": null, "raman_active": true, "kinetic_energy": "Ba 90%"}, {"frequency_cm-1": 66, "symmetry": "B2 (∥ b)", "relative_intensity": 2, "raman_active": true, "kinetic_energy": "Ba 84%"}, {"frequency_cm-1": 67, "symmetry": "B1 (∥ c)", "relative_intensity": 0, "raman_active": true, "kinetic_energy": "Ba 87%"}, {"frequency_cm-1": 67, "symmetry": "B3 (∥ a)", "relative_intensity": 2, "raman_active": true, "kinetic_energy": "Ba 89%"}, {"frequency_cm-1": 68, "symmetry": "B2 (∥ b)", "relative_intensity": 0, "raman_active": true, "kinetic_energy": "Ba 82%"}, {"frequency_cm-1": 69, "symmetry": "A", "relative_intensity": null, "raman_active": true, "kinetic_energy": "Ba 89%"}, {"frequency_cm-1": 71, "symmetry": "B1 (∥ c)", "relative_intensity": 2, "raman_active": true, "kinetic_energy": "Ba 74%"}, {"frequency_cm-1": 72, "symmetry": "B3 (∥ a)", "relative_intensity": 0, "raman_active": true, "kinetic_energy": "Ba 81%"}, {"frequency_cm-1": 72, "symmetry": "B1 (∥ c)", "relative_intensity": 19, "raman_active": true, "kinetic_energy": "Ba 75%, S 15%"}, {"frequency_cm-1": 74, "symmetry": "B2 (∥ b)", "relative_intensity": 0, "raman_active": true, "kinetic_energy": "Ba 75%, Ti 16%"}, {"frequency_cm-1": 75, "symmetry": "A", "relative_intensity": null, "raman_active": true, "kinetic_energy": "Ba 87%"}, {"frequency_cm-1": 78, "symmetry": "B3 (∥ a)", "relative_intensity": 0, "raman_active": true, "kinetic_energy": "Ba 76%"}, {"frequency_cm-1": 79, "symmetry": "B1 (∥ c)", "relative_intensity": 40, "raman_active": true, "kinetic_energy": "Ba 48%, Ti 28%, S 23%"}, {"frequency_cm-1": 81, "symmetry": "B2 (∥ b)", "relative_intensity": 1, "raman_active": true, "kinetic_energy": "Ba 63%, S 31%"}, {"frequency_cm-1": 82, "symmetry": "A", "relative_intensity": null, "raman_active": true, "kinetic_energy": "Ba 79%, S 17%"}, {"frequency_cm-1": 83, "symmetry": "B3 (∥ a)", "relative_intensity": 0, "raman_active": true, "kinetic_energy": "Ba 70%, Ti 21%"}, {"frequency_cm-1": 88, "symmetry": "B2 (∥ b)", "relative_intensity": 2, "raman_active": true, "kinetic_energy": "S 66%, Ba 18%, Ti 16%"}, {"frequency_cm-1": 89, "symmetry": "B1 (∥ c)", "relative_intensity": 0, "raman_active": true, "kinetic_energy": "S 73%, Ba 24%"}, {"frequency_cm-1": 91, "symmetry": "A", "relative_intensity": null, "raman_active": true, "kinetic_energy": "Ba 84%"}, {"frequency_cm-1": 93, "symmetry": "B2 (∥ b)", "relative_intensity": 3, "raman_active": true, "kinetic_energy": "S 50%, Ti 28%, Ba 22%"}, {"frequency_cm-1": 94, "symmetry": "B1 (∥ c)", "relative_intensity": 0, "raman_active": true, "kinetic_energy": "Ba 50%, S 37%"}, {"frequency_cm-1": 95, "symmetry": "B3 (∥ a)", "relative_intensity": 8, "raman_active": true, "kinetic_energy": "S 57%, Ba 22%, Ti 19%"}, {"frequency_cm-1": 96, "symmetry": "A", "relative_intensity": null, "raman_active": true, "kinetic_energy": "S 71%, Ba 20%"}, {"frequency_cm-1": 99, "symmetry": "B3 (∥ a)", "relative_intensity": 25, "raman_active": true, "kinetic_energy": "S 54%, Ba 31%"}, {"frequency_cm-1": 101, "symmetry": "B2 (∥ b)", "relative_intensity": 2, "raman_active": true, "kinetic_energy": "Ba 58%, S 28%"}, {"frequency_cm-1": 102, "symmetry": "B1 (∥ c)", "relative_intensity": 56, "raman_active": true, "kinetic_energy": "S 41%, Ba 36%, Ti 22%"}, {"frequency_cm-1": 105, "symmetry": "B3 (∥ a)", "relative_intensity": 13, "raman_active": true, "kinetic_energy": "Ti 43%, S 28%, Ba 28%"}, {"frequency_cm-1": 106, "symmetry": "A", "relative_intensity": null, "raman_active": true, "kinetic_energy": "S 62%, Ba 30%"}, {"frequency_cm-1": 107, "symmetry": "B1 (∥ c)", "relative_intensity": 0, "raman_active": true, "kinetic_energy": "S 46%, Ba 27%, Ti 26%"}, {"frequency_cm-1": 107, "symmetry": "B2 (∥ b)", "relative_intensity": 22, "raman_active": true, "kinetic_energy": "S 70%, Ba 22%"}, {"frequency_cm-1": 108, "symmetry": "A", "relative_intensity": null, "raman_active": true, "kinetic_energy": "S 66%, Ti 24%"}, {"frequency_cm-1": 111, "symmetry": "B2 (∥ b)", "relative_intensity": 1, "raman_active": true, "kinetic_energy": "S 59%, Ba 24%, Ti 17%"}, {"frequency_cm-1": 113, "symmetry": "B3 (∥ a)", "relative_intensity": 0, "raman_active": true, "kinetic_energy": "S 83%"}, {"frequency_cm-1": 115, "symmetry": "B2 (∥ b)", "relative_intensity": 10, "raman_active": true, "kinetic_energy": "S 51%, Ba 33%, Ti 15%"}, {"frequency_cm-1": 117, "symmetry": "A", "relative_intensity": null, "raman_active": true, "kinetic_energy": "S 76%"}, {"frequency_cm-1": 117, "symmetry": "B1 (∥ c)", "relative_intensity": 3, "raman_active": true, "kinetic_energy": "S 53%, Ba 30%, Ti 16%"}, {"frequency_cm-1": 121, "symmetry": "B3 (∥ a)", "relative_intensity": 0, "raman_active": true, "kinetic_energy": "S 78%"}, {"frequency_cm-1": 123, "symmetry": "A", "relative_intensity": null, "raman_active": true, "kinetic_energy": "S 69%, Ti 18%"}, {"frequency_cm-1": 123, "symmetry": "B1 (∥ c)", "relative_intensity": 14, "raman_active": true, "kinetic_energy": "S 57%, Ti 24%, Ba 16%"}, {"frequency_cm-1": 123, "symmetry": "B2 (∥ b)", "relative_intensity": 7, "raman_active": true, "kinetic_energy": "S 68%, Ba 17%"}, {"frequency_cm-1": 125, "symmetry": "A", "relative_intensity": null, "raman_active": true, "kinetic_energy": "S 64%, Ti 20%"}, {"frequency_cm-1": 127, "symmetry": "B3 (∥ a)", "relative_intensity": 0, "raman_active": true, "kinetic_energy": "S 60%, Ti 28%"}, {"frequency_cm-1": 131, "symmetry": "A", "relative_intensity": null, "raman_active": true, "kinetic_energy": "S 46%, Ti 26%, Ba 25%"}, {"frequency_cm-1": 132, "symmetry": "B1 (∥ c)", "relative_intensity": 0, "raman_active": true, "kinetic_energy": "S 78%, Ti 17%"}, {"frequency_cm-1": 134, "symmetry": "B3 (∥ a)", "relative_intensity": 3, "raman_active": true, "kinetic_energy": "S 79%"}, {"frequency_cm-1": 137, "symmetry": "B1 (∥ c)", "relative_intensity": 0, "raman_active": true, "kinetic_energy": "S 75%, Ti 17%"}, {"frequency_cm-1": 137, "symmetry": "B3 (∥ a)", "relative_intensity": 5, "raman_active": true, "kinetic_energy": "S 53%, Ti 36%"}, {"frequency_cm-1": 139, "symmetry": "B2 (∥ b)", "relative_intensity": 6, "raman_active": true, "kinetic_energy": "S 80%"}, {"frequency_cm-1": 140, "symmetry": "B1 (∥ c)", "relative_intensity": 13, "raman_active": true, "kinetic_energy": "S 63%, Ti 23%"}, {"frequency_cm-1": 140, "symmetry": "A", "relative_intensity": null, "raman_active": true, "kinetic_energy": "S 94%"}, {"frequency_cm-1": 142, "symmetry": "B3 (∥ a)", "relative_intensity": 0, "raman_active": true, "kinetic_energy": "S 78%"}, {"frequency_cm-1": 143, "symmetry": "B1 (∥ c)", "relative_intensity": 2, "raman_active": true, "kinetic_energy": "S 80%"}, {"frequency_cm-1": 144, "symmetry": "B2 (∥ b)", "relative_intensity": 2, "raman_active": true, "kinetic_energy": "S 75%"}, {"frequency_cm-1": 147, "symmetry": "B2 (∥ b)", "relative_intensity": 0, "raman_active": true, "kinetic_energy": "S 88%"}, {"frequency_cm-1": 150, "symmetry": "A", "relative_intensity": null, "raman_active": true, "kinetic_energy": "S 73%, Ti 25%"}, {"frequency_cm-1": 156, "symmetry": "B3 (∥ a)", "relative_intensity": 0, "raman_active": true, "kinetic_energy": "S 74%, Ti 21%"}, {"frequency_cm-1": 162, "symmetry": "B2 (∥ b)", "relative_intensity": 0, "raman_active": true, "kinetic_energy": "S 78%, Ti 19%"}, {"frequency_cm-1": 163, "symmetry": "A", "relative_intensity": null, "raman_active": true, "kinetic_energy": "S 67%, Ti 25%"}, {"frequency_cm-1": 166, "symmetry": "B3 (∥ a)", "relative_intensity": 2, "raman_active": true, "kinetic_energy": "S 64%, Ti 31%"}, {"frequency_cm-1": 166, "symmetry": "A", "relative_intensity": null, "raman_active": true, "kinetic_energy": "S 63%, Ti 29%"}, {"frequency_cm-1": 171, "symmetry": "B1 (∥ c)", "relative_intensity": 22, "raman_active": true, "kinetic_energy": "S 74%, Ti 25%"}, {"frequency_cm-1": 171, "symmetry": "B3 (∥ a)", "relative_intensity": 0, "raman_active": true, "kinetic_energy": "S 74%, Ti 21%"}, {"frequency_cm-1": 174, "symmetry": "B1 (∥ c)", "relative_intensity": 6, "raman_active": true, "kinetic_energy": "S 81%, Ti 16%"}, {"frequency_cm-1": 178, "symmetry": "B2 (∥ b)", "relative_intensity": 1, "raman_active": true, "kinetic_energy": "S 65%, Ti 34%"}, {"frequency_cm-1": 183, "symmetry": "B1 (∥ c)", "relative_intensity": 35, "raman_active": true, "kinetic_energy": "S 63%, Ti 33%"}, {"frequency_cm-1": 184, "symmetry": "B1 (∥ c)", "relative_intensity": 0, "raman_active": true, "kinetic_energy": "S 75%, Ti 21%"}, {"frequency_cm-1": 191, "symmetry": "B2 (∥ b)", "relative_intensity": 4, "raman_active": true, "kinetic_energy": "S 79%, Ti 19%"}, {"frequency_cm-1": 191, "symmetry": "B3 (∥ a)", "relative_intensity": 9, "raman_active": true, "kinetic_energy": "S 83%"}, {"frequency_cm-1": 192, "symmetry": "A", "relative_intensity": null, "raman_active": true, "kinetic_energy": "S 85%"}, {"frequency_cm-1": 201, "symmetry": "B3 (∥ a)", "relative_intensity": 2, "raman_active": true, "kinetic_energy": "S 74%, Ti 23%"}, {"frequency_cm-1": 201, "symmetry": "B1 (∥ c)", "relative_intensity": 2, "raman_active": true, "kinetic_energy": "S 88%"}, {"frequency_cm-1": 203, "symmetry": "A", "relative_intensity": null, "raman_active": true, "kinetic_energy": "S 72%, Ti 27%"}, {"frequency_cm-1": 206, "symmetry": "A", "relative_intensity": null, "raman_active": true, "kinetic_energy": "S 82%, Ti 15%"}, {"frequency_cm-1": 206, "symmetry": "B3 (∥ a)", "relative_intensity": 3, "raman_active": true, "kinetic_energy": "S 77%, Ti 19%"}, {"frequency_cm-1": 206, "symmetry": "B2 (∥ b)", "relative_intensity": 0, "raman_active": true, "kinetic_energy": "S 69%, Ti 30%"}, {"frequency_cm-1": 210, "symmetry": "B2 (∥ b)", "relative_intensity": 20, "raman_active": true, "kinetic_energy": "S 84%"}, {"frequency_cm-1": 213, "symmetry": "A", "relative_intensity": null, "raman_active": true, "kinetic_energy": "S 91%"}, {"frequency_cm-1": 216, "symmetry": "B3 (∥ a)", "relative_intensity": 0, "raman_active": true, "kinetic_energy": "S 86%"}, {"frequency_cm-1": 219, "symmetry": "B2 (∥ b)", "relative_intensity": 3, "raman_active": true, "kinetic_energy": "S 90%"}, {"frequency_cm-1": 223, "symmetry": "A", "relative_intensity": null, "raman_active": true, "kinetic_energy": "S 90%"}, {"frequency_cm-1": 223, "symmetry": "B1 (∥ c)", "relative_intensity": 0, "raman_active": true, "kinetic_energy": "S 83%"}, {"frequency_cm-1": 228, "symmetry": "B1 (∥ c)", "relative_intensity": 6, "raman_active": true, "kinetic_energy": "S 86%"}, {"frequency_cm-1": 228, "symmetry": "B2 (∥ b)", "relative_intensity": 0, "raman_active": true, "kinetic_energy": "S 90%"}, {"frequency_cm-1": 228, "symmetry": "A", "relative_intensity": null, "raman_active": true, "kinetic_energy": "S 92%"}, {"frequency_cm-1": 231, "symmetry": "B3 (∥ a)", "relative_intensity": 0, "raman_active": true, "kinetic_energy": "S 89%"}, {"frequency_cm-1": 232, "symmetry": "A", "relative_intensity": null, "raman_active": true, "kinetic_energy": "S 82%, Ti 17%"}, {"frequency_cm-1": 233, "symmetry": "B3 (∥ a)", "relative_intensity": 0, "raman_active": true, "kinetic_energy": "S 93%"}, {"frequency_cm-1": 234, "symmetry": "B1 (∥ c)", "relative_intensity": 0, "raman_active": true, "kinetic_energy": "S 92%"}, {"frequency_cm-1": 235, "symmetry": "B2 (∥ b)", "relative_intensity": 4, "raman_active": true, "kinetic_energy": "S 86%"}, {"frequency_cm-1": 236, "symmetry": "B2 (∥ b)", "relative_intensity": 22, "raman_active": true, "kinetic_energy": "S 86%", "motion": "stretches Ti–S"}, {"frequency_cm-1": 237, "symmetry": "B1 (∥ c)", "relative_intensity": 0, "raman_active": true, "kinetic_energy": "S 84%"}, {"frequency_cm-1": 240, "symmetry": "B3 (∥ a)", "relative_intensity": 0, "raman_active": true, "kinetic_energy": "S 84%"}, {"frequency_cm-1": 241, "symmetry": "B2 (∥ b)", "relative_intensity": 0, "raman_active": true, "kinetic_energy": "S 85%"}, {"frequency_cm-1": 245, "symmetry": "A", "relative_intensity": null, "raman_active": true, "kinetic_energy": "S 91%"}, {"frequency_cm-1": 249, "symmetry": "B1 (∥ c)", "relative_intensity": 6, "raman_active": true, "kinetic_energy": "S 70%, O 20%"}, {"frequency_cm-1": 250, "symmetry": "B3 (∥ a)", "relative_intensity": 4, "raman_active": true, "kinetic_energy": "S 74%, Ti 18%"}, {"frequency_cm-1": 255, "symmetry": "A", "relative_intensity": null, "raman_active": true, "kinetic_energy": "S 74%, Ti 25%"}, {"frequency_cm-1": 261, "symmetry": "B2 (∥ b)", "relative_intensity": 3, "raman_active": true, "kinetic_energy": "S 83%, Ti 16%", "motion": "stretches Ti–S"}, {"frequency_cm-1": 265, "symmetry": "B3 (∥ a)", "relative_intensity": 4, "raman_active": true, "kinetic_energy": "S 61%, O 30%"}, {"frequency_cm-1": 270, "symmetry": "B1 (∥ c)", "relative_intensity": 0, "raman_active": true, "kinetic_energy": "S 69%, O 19%"}, {"frequency_cm-1": 271, "symmetry": "B2 (∥ b)", "relative_intensity": 6, "raman_active": true, "kinetic_energy": "S 64%, Ti 35%"}, {"frequency_cm-1": 273, "symmetry": "B1 (∥ c)", "relative_intensity": 0, "raman_active": true, "kinetic_energy": "S 65%, Ti 32%"}, {"frequency_cm-1": 282, "symmetry": "B1 (∥ c)", "relative_intensity": 47, "raman_active": true, "kinetic_energy": "S 90%", "motion": "stretches Ti–S"}, {"frequency_cm-1": 283, "symmetry": "A", "relative_intensity": null, "raman_active": true, "kinetic_energy": "S 60%, Ti 34%", "motion": "stretches Ti–S"}, {"frequency_cm-1": 287, "symmetry": "B3 (∥ a)", "relative_intensity": 6, "raman_active": true, "kinetic_energy": "S 61%, Ti 38%", "motion": "stretches Ti–S"}, {"frequency_cm-1": 295, "symmetry": "A", "relative_intensity": null, "raman_active": true, "kinetic_energy": "S 81%", "motion": "stretches Ti–S"}, {"frequency_cm-1": 296, "symmetry": "B2 (∥ b)", "relative_intensity": 21, "raman_active": true, "kinetic_energy": "S 71%, Ti 19%", "motion": "stretches Ti–S"}, {"frequency_cm-1": 298, "symmetry": "B3 (∥ a)", "relative_intensity": 3, "raman_active": true, "kinetic_energy": "S 88%", "motion": "stretches Ti–S"}, {"frequency_cm-1": 306, "symmetry": "B1 (∥ c)", "relative_intensity": 2, "raman_active": true, "kinetic_energy": "S 78%, Ti 20%", "motion": "stretches Ti–S"}, {"frequency_cm-1": 308, "symmetry": "B3 (∥ a)", "relative_intensity": 47, "raman_active": true, "kinetic_energy": "S 87%", "motion": "stretches Ti–S"}, {"frequency_cm-1": 311, "symmetry": "A", "relative_intensity": null, "raman_active": true, "kinetic_energy": "S 56%, O 28%, Ti 15%", "motion": "stretches Ti–S"}, {"frequency_cm-1": 311, "symmetry": "B1 (∥ c)", "relative_intensity": 7, "raman_active": true, "kinetic_energy": "S 80%, Ti 16%", "motion": "stretches Ti–S"}, {"frequency_cm-1": 313, "symmetry": "B2 (∥ b)", "relative_intensity": 26, "raman_active": true, "kinetic_energy": "S 44%, O 36%, Ti 20%", "motion": "stretches Ti–S"}, {"frequency_cm-1": 316, "symmetry": "B3 (∥ a)", "relative_intensity": 27, "raman_active": true, "kinetic_energy": "S 76%, Ti 23%", "motion": "stretches Ti–S"}, {"frequency_cm-1": 327, "symmetry": "B2 (∥ b)", "relative_intensity": 51, "raman_active": true, "kinetic_energy": "S 63%, Ti 29%", "motion": "stretches Ti–S"}, {"frequency_cm-1": 331, "symmetry": "A", "relative_intensity": null, "raman_active": true, "kinetic_energy": "S 51%, Ti 32%, O 17%", "motion": "stretches Ti–S"}, {"frequency_cm-1": 333, "symmetry": "B1 (∥ c)", "relative_intensity": 17, "raman_active": true, "kinetic_energy": "S 51%, Ti 48%", "motion": "stretches Ti–S"}, {"frequency_cm-1": 334, "symmetry": "B2 (∥ b)", "relative_intensity": 2, "raman_active": true, "kinetic_energy": "S 53%, Ti 41%", "motion": "stretches Ti–S"}, {"frequency_cm-1": 339, "symmetry": "A", "relative_intensity": null, "raman_active": true, "kinetic_energy": "S 52%, Ti 47%", "motion": "stretches Ti–S"}, {"frequency_cm-1": 341, "symmetry": "B1 (∥ c)", "relative_intensity": 0, "raman_active": true, "kinetic_energy": "S 76%, Ti 22%", "motion": "stretches Ti–S"}, {"frequency_cm-1": 343, "symmetry": "B3 (∥ a)", "relative_intensity": 0, "raman_active": true, "kinetic_energy": "S 73%, Ti 27%", "motion": "stretches Ti–S"}, {"frequency_cm-1": 347, "symmetry": "A", "relative_intensity": null, "raman_active": true, "kinetic_energy": "S 70%, Ti 26%", "motion": "stretches Ti–S"}, {"frequency_cm-1": 349, "symmetry": "B3 (∥ a)", "relative_intensity": 28, "raman_active": true, "kinetic_energy": "S 63%, Ti 33%", "motion": "stretches Ti–S"}, {"frequency_cm-1": 349, "symmetry": "B2 (∥ b)", "relative_intensity": 4, "raman_active": true, "kinetic_energy": "S 64%, Ti 33%", "motion": "stretches Ti–S"}, {"frequency_cm-1": 364, "symmetry": "B1 (∥ c)", "relative_intensity": 27, "raman_active": true, "kinetic_energy": "S 67%, Ti 31%", "motion": "stretches Ti–S"}, {"frequency_cm-1": 367, "symmetry": "A", "relative_intensity": null, "raman_active": true, "kinetic_energy": "S 75%, Ti 25%", "motion": "stretches Ti–S"}, {"frequency_cm-1": 369, "symmetry": "B3 (∥ a)", "relative_intensity": 16, "raman_active": true, "kinetic_energy": "S 84%, Ti 16%", "motion": "stretches Ti–S"}, {"frequency_cm-1": 380, "symmetry": "B2 (∥ b)", "relative_intensity": 13, "raman_active": true, "kinetic_energy": "Ti 55%, S 41%", "motion": "stretches Ti–S"}, {"frequency_cm-1": 383, "symmetry": "A", "relative_intensity": null, "raman_active": true, "kinetic_energy": "S 62%, Ti 33%", "motion": "stretches Ti–S"}, {"frequency_cm-1": 386, "symmetry": "B1 (∥ c)", "relative_intensity": 0, "raman_active": true, "kinetic_energy": "S 66%, Ti 34%", "motion": "stretches Ti–S"}, {"frequency_cm-1": 386, "symmetry": "B3 (∥ a)", "relative_intensity": 6, "raman_active": true, "kinetic_energy": "S 60%, Ti 39%", "motion": "stretches Ti–S"}, {"frequency_cm-1": 390, "symmetry": "B2 (∥ b)", "relative_intensity": 6, "raman_active": true, "kinetic_energy": "S 64%, Ti 34%", "motion": "stretches Ti–S"}, {"frequency_cm-1": 398, "symmetry": "B3 (∥ a)", "relative_intensity": 4, "raman_active": true, "kinetic_energy": "S 67%, Ti 32%", "motion": "stretches Ti–S"}, {"frequency_cm-1": 401, "symmetry": "A", "relative_intensity": null, "raman_active": true, "kinetic_energy": "S 61%, Ti 39%", "motion": "stretches Ti–S"}, {"frequency_cm-1": 411, "symmetry": "B2 (∥ b)", "relative_intensity": 33, "raman_active": true, "kinetic_energy": "Ti 51%, S 45%", "motion": "stretches Ti–S"}, {"frequency_cm-1": 416, "symmetry": "A", "relative_intensity": null, "raman_active": true, "kinetic_energy": "Ti 61%, S 34%", "motion": "stretches Ti–S"}, {"frequency_cm-1": 416, "symmetry": "B1 (∥ c)", "relative_intensity": 0, "raman_active": true, "kinetic_energy": "Ti 52%, S 48%", "motion": "stretches Ti–S"}, {"frequency_cm-1": 421, "symmetry": "B2 (∥ b)", "relative_intensity": 10, "raman_active": true, "kinetic_energy": "Ti 59%, S 39%", "motion": "stretches Ti–S"}, {"frequency_cm-1": 652, "symmetry": "B1 (∥ c)", "relative_intensity": 100, "raman_active": true, "kinetic_energy": "O 87%", "motion": "stretches Ti–O antisymmetrically"}, {"frequency_cm-1": 674, "symmetry": "B3 (∥ a)", "relative_intensity": 84, "raman_active": true, "kinetic_energy": "O 87%", "motion": "stretches Ti–O antisymmetrically"}]}, "structure": {"cell": {"a": 6.742, "b": 15.74, "c": 23.926}, "sites": [["Ba", "8c", 0.1954, 0.1444, 0.0172], ["Ba", "8c", 0.2042, 0.3914, 0.836], ["Ba", "8c", 0.2179, 0.0986, 0.8223], ["Ti", "4a", 0.6715, 0, 0], ["Ti", "8c", 0.1915, 0.2431, 0.1955], ["Ti", "8c", 0.2346, 0.3713, 0.0948], ["O", "4b", 0, 0.2562, 0.25], ["S", "4b", 0, 0.7561, 0.25], ["S", "8c", 0.0253, 0.2615, 0.3837], ["S", "8c", 0.0469, 0.2365, 0.6096], ["S", "8c", 0.0509, 0.0139, 0.5726], ["S", "8c", 0.0497, 0.4832, 0.4264], ["S", "8c", 0.1986, 0.347, 0.994], ["S", "8c", 0.2082, 0.0993, 0.1966], ["S", "8c", 0.2125, 0.4118, 0.1911]], "relaxed_in": "r²SCAN", "starting_structure": "a calculated one from the Materials Project"}, "ground_state": {"method": "r²SCAN", "program": "dft", "energy_above_hull_meV_per_atom": 0, "magnetic_order": "none"}, "notes_on_the_results": {"notes": ["The second strongest line, at 674 cm⁻¹, is 84% as strong as the strongest, so a small error could make them change places.", "The Born charges, as means over directions and each element's atoms, are 3.01 for Ba, 4.99 for Ti, −3.71 for O and −2.62 for S. A line's dipole needn't follow from the mean Born charges, since their principal values run from 2.16 to 3.96 for Ba, from 3.08 to 7.83 for Ti, from −8.82 to −0.99 for O and from −5.85 to −1.45 for S.", "The remaining notes are on the crystal's structure and ground state.", "At its size, the gap in r²SCAN is typically 20 to 40% too narrow, by our tests, and can be under half the real one."]}, "run_times": {"this_property": ["r²SCAN DFPT Γ-point phonons, permittivity and Born charges with their ground state (54 atoms, 24 k-points, further k-points of its own for the field's response): 27 s on one H100 GPU.", "r²SCAN DFPT Γ-point phonons with their ground state (54 atoms, 96 k-points): 51 min on 16 vCPUs (AMD EPYC).", "Together these used 14 vCPU-hours and 27 s of an H100."]}}